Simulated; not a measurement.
{"formula": "Na3AgF6", "space_group": "P2_1/c", "property": "electric field gradients and quadrupole couplings", "method": {"name": "r²SCAN", "program": "dft", "known_error": "In our tests on 74 crystals, none a known magnet or with a U, 83 quadrupole couplings lay typically 10% from the measured ones, but small ones can be far off, and in four salts with nearly degenerate d orbitals Fe's Mössbauer splittings were mostly 1.6 to 3 times too large."}, "notes": ["The gradients are for atoms at rest. Vzz is the tensor's principal value of largest size. A coupling is the size of eQVzz/h, for the isotope's tabulated quadrupole moment Q (Stone, IAEA, INDC(NDS)-0833, 2021). A site's number counts its element's sites in the structure's order.", "The gradients are those of the magnetic state, whose order, uneven filling of the orbitals or slight distortion can give a site a gradient or an asymmetry that the structure's symmetry forbids. Where it makes a site's atoms differ, the largest is given. An NQR line leaves out the hyperfine field of that order, which would split it.", "The remaining notes are on the crystal's structure and ground state.", "r²SCAN can choose the wrong magnetic order, or give one to a crystal that really has none."], "caution": "Some of these results are doubtful; see the notes after them.", "values": {"sites": {"Na1": {"Vzz_1e21_V_per_m2": -0.6, "asymmetry": 0.73, "Vzz_axis": "at 18° to its shortest bond (to F)", "isotope": "23Na", "quadrupole_coupling_size_MHz": 1.52, "highest_NQR_line_MHz": 0.825}, "Na2": {"Vzz_1e21_V_per_m2": -0.85, "asymmetry": 0.89, "Vzz_axis": "towards a neighbouring F", "isotope": "23Na", "quadrupole_coupling_size_MHz": 2.14, "highest_NQR_line_MHz": 1.2}, "Ag": {"Vzz_1e21_V_per_m2": -0.74, "asymmetry": 0.22}, "F1": {"Vzz_1e21_V_per_m2": 12.8, "asymmetry": 0.06}, "F2": {"Vzz_1e21_V_per_m2": 13.2, "asymmetry": 0.08}, "F3": {"Vzz_1e21_V_per_m2": 12.9, "asymmetry": 0.1}}}, "structure": {"cell": {"a": 5.559, "b": 5.849, "c": 9.681, "beta": 123.71}, "sites": [["Na", "2a", 0, 0, 0], ["Na", "4e", 0.2177, 0.0652, 0.7391], ["Ag", "2d", 0.5, 0, 0.5], ["F", "4e", 0.1373, 0.1822, 0.4418], ["F", "4e", 0.2397, 0.7098, 0.4168], ["F", "4e", 0.3985, 0.0719, 0.2628]], "relaxed_in": "r²SCAN", "starting_structure": "a calculated one from the Alexandria database"}, "ground_state": {"method": "r²SCAN", "program": "dft", "energy_above_hull_meV_per_atom": 23, "magnetic_order": "ferromagnetic"}, "notes_on_the_results": {"notes": ["Where the asymmetry is near 1, Vzz's sign and axis say little.", "The remaining notes are on the crystal's structure and ground state.", "Without a U, the gap in r²SCAN of a compound with moments on an open d shell can be several times too narrow."]}, "run_times": {"this_property": ["r²SCAN single point with electric field gradients (20 atoms, 192 k-points, spin-polarised): 47 s on 16 vCPUs (Intel Xeon)."]}}